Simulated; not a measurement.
{"formula": "DyIrIn", "space_group": "P-62m", "property": "Bader charges", "method": {"name": "r²SCAN, with Bader's analysis of the density", "program": "our DFT code", "known_error": "In our tests on ten compounds of lanthanides with 4f in the core, our DFT code's charge on the lanthanide was 0.03 to 0.08 e higher than VASP's, and no other element's differed by more."}, "notes": ["Sites are numbered by element in the order of the structure's list, and are given only where an element's atoms differ by 0.05 e or more.", "A Bader charge is not an oxidation state: in a salt it's usually smaller, and in an alloy it also counts how the atoms share the space.", "Our own script averages the atoms' charges, and gives any maximum of the density on a bond between two like atoms of a non-metal or metalloid to those atoms.", "Electrons between the atoms, as in an electride, count as an atom's unless the density has a maximum there.", "The values leave out spin–orbit coupling.", "The remaining notes are on the crystal's structure and ground state.", "Dy is calculated as trivalent, with its 4f electrons held in the core, so their moment and levels are left out. Its PAW file is pslibrary's, regenerated with an added f projector that was set by agreement with VASP.", "The ground state's values with spin–orbit coupling are our DFT code's without it, plus the changes that VASP finds in r²SCAN, since our DFT code can't add it with our PAW files that hold 4f electrons in the core."], "values": {"mean_charges_e": {"Dy": 1.6, "Ir": -1.79, "In": 0.19}, "charges_of_unlike_sites_e": {"Ir1": -1.69, "Ir2": -1.84}, "mean_basin_volumes_Å3": {"Dy": 16.4, "Ir": 27.0, "In": 19.9}}, "structure": {"cell": {"a": 7.446, "c": 3.95}, "sites": [["Dy", "3f", 0.4064, 0, 0], ["Ir", "1a", 0, 0, 0], ["Ir", "2d", "1/3", "2/3", 0.5], ["In", "3g", 0.7441, 0, 0.5]], "relaxed_in": "r²SCAN", "starting_structure": "a calculated one from the Materials Project"}, "ground_state": {"method": "r²SCAN", "program": "our DFT code", "energy_above_hull_meV_per_atom": 0, "magnetic_order_without_4f_moments": "none"}, "run_times": {"this_property": ["Our DFT code, r²SCAN single point with Bader charges (9 atoms, 637 k-points): 30 s on 4 vCPUs (AMD EPYC)."]}}